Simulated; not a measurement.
{"formula": "Ba4P2Se", "space_group": "I4_1/amd", "property": "infrared spectrum", "method": {"name": "r²SCAN+rVV10, from the harmonic vibrations at Γ and the Born charges, with the response to a field in r²SCAN", "program": "dft", "known_error": "In our tests of r²SCAN on 200 measured infrared and Raman lines of 41 crystals, half of the frequencies were within 1.6% and nine in ten within 7%, soft ones worst, but no intensity was compared with a measurement."}, "notes": ["By symmetry, the optical modes are 2A1g + 3B1g + B2g + 4Eg, seen in Raman spectra alone; 4A2u + 6Eu, seen in infrared spectra alone; and 2A1u + A2g + 2B1u + 4B2u, seen in neither.", "Only a few kinds of bond are examined in naming a mode's motion, so it may also stretch others.", "The lines are at their harmonic, transverse frequencies, and a negative one is imaginary. Stability away from Γ wasn't calculated. Intensities are areas, averaged over directions and for a mole of the formula as it's written. A relative one has the largest as 100, and is null where symmetry forbids the line. Brackets give the direction of the field that is absorbed. Only the main shares of the kinetic energy are given."], "caution": "Some of these results are doubtful; see the notes after them.", "structure": {"origin_choice": 2, "cell": {"a": 10.159, "c": 10.471}, "sites": [["Ba", "16h", 0, 0.0616, 0.7106], ["P", "8c", 0, 0, 0], ["Se", "4b", 0, 0.25, 0.375]], "relaxed_in": "r²SCAN+rVV10", "starting_structure": "a calculated one from the Alexandria database"}, "values": {"infrared_active_lines": 10, "strongest_line_cm-1": null, "as_calculated_for_the_unstable_structure": {"strongest_line_cm-1": 197, "its_intensity_km_per_mol": 976, "total_intensity_km_per_mol": 2809, "highest_polar_longitudinal_frequency_cm-1": 277, "lines": [{"frequency_cm-1": -50, "symmetry": "B1u", "relative_intensity": null, "raman_active": false, "kinetic_energy": "Ba 64%, P 36%"}, {"frequency_cm-1": 13, "symmetry": "A2u (∥ c)", "relative_intensity": 14, "raman_active": false, "kinetic_energy": "Se 69%, Ba 28%"}, {"frequency_cm-1": 41, "symmetry": "B1g", "relative_intensity": null, "raman_active": true, "kinetic_energy": "Se 81%, Ba 19%"}, {"frequency_cm-1": 45, "symmetry": "Eu (⊥ c)", "relative_intensity": 0, "raman_active": false, "kinetic_energy": "Ba 89%"}, {"frequency_cm-1": 63, "symmetry": "Eu (⊥ c)", "relative_intensity": 1, "raman_active": false, "kinetic_energy": "Ba 79%"}, {"frequency_cm-1": 65, "symmetry": "Eg", "relative_intensity": null, "raman_active": true, "kinetic_energy": "Ba 91%"}, {"frequency_cm-1": 73, "symmetry": "A2g", "relative_intensity": null, "raman_active": false, "kinetic_energy": "Ba 100%"}, {"frequency_cm-1": 76, "symmetry": "B2g", "relative_intensity": null, "raman_active": true, "kinetic_energy": "Ba 100%"}, {"frequency_cm-1": 78, "symmetry": "Eg", "relative_intensity": null, "raman_active": true, "kinetic_energy": "Ba 86%"}, {"frequency_cm-1": 82, "symmetry": "A1g", "relative_intensity": null, "raman_active": true, "kinetic_energy": "Ba 100%"}, {"frequency_cm-1": 85, "symmetry": "B2u", "relative_intensity": null, "raman_active": false, "kinetic_energy": "Ba 96%"}, {"frequency_cm-1": 90, "symmetry": "A1u", "relative_intensity": null, "raman_active": false, "kinetic_energy": "Ba 98%"}, {"frequency_cm-1": 93, "symmetry": "A2u (∥ c)", "relative_intensity": 6, "raman_active": false, "kinetic_energy": "Ba 80%, Se 18%", "motion": "stretches Ba–Se"}, {"frequency_cm-1": 96, "symmetry": "B1g", "relative_intensity": null, "raman_active": true, "kinetic_energy": "Ba 82%, Se 18%"}, {"frequency_cm-1": 111, "symmetry": "Eg", "relative_intensity": null, "raman_active": true, "kinetic_energy": "Ba 100%"}, {"frequency_cm-1": 114, "symmetry": "B1g", "relative_intensity": null, "raman_active": true, "kinetic_energy": "Ba 99%"}, {"frequency_cm-1": 117, "symmetry": "B2u", "relative_intensity": null, "raman_active": false, "kinetic_energy": "Ba 98%"}, {"frequency_cm-1": 119, "symmetry": "Eu (⊥ c)", "relative_intensity": 14, "raman_active": false, "kinetic_energy": "Se 75%, Ba 23%", "motion": "stretches Ba–Se"}, {"frequency_cm-1": 121, "symmetry": "B1u", "relative_intensity": null, "raman_active": false, "kinetic_energy": "P 64%, Ba 36%", "motion": "stretches Ba–P"}, {"frequency_cm-1": 122, "symmetry": "Eg", "relative_intensity": null, "raman_active": true, "kinetic_energy": "Se 77%, Ba 23%", "motion": "stretches Ba–Se"}, {"frequency_cm-1": 129, "symmetry": "A1g", "relative_intensity": null, "raman_active": true, "kinetic_energy": "Ba 100%"}, {"frequency_cm-1": 160, "symmetry": "Eu (⊥ c)", "relative_intensity": 62, "raman_active": false, "kinetic_energy": "P 86%", "motion": "stretches Ba–P"}, {"frequency_cm-1": 165, "symmetry": "A1u", "relative_intensity": null, "raman_active": false, "kinetic_energy": "P 98%", "motion": "stretches Ba–P"}, {"frequency_cm-1": 186, "symmetry": "A2u (∥ c)", "relative_intensity": 52, "raman_active": false, "kinetic_energy": "P 92%", "motion": "stretches Ba–P"}, {"frequency_cm-1": 197, "symmetry": "Eu (⊥ c)", "relative_intensity": 100, "raman_active": false, "kinetic_energy": "P 90%", "motion": "stretches Ba–P"}, {"frequency_cm-1": 207, "symmetry": "B2u", "relative_intensity": null, "raman_active": false, "kinetic_energy": "P 97%", "motion": "stretches Ba–P"}, {"frequency_cm-1": 235, "symmetry": "Eu (⊥ c)", "relative_intensity": 0, "raman_active": false, "kinetic_energy": "P 94%", "motion": "stretches Ba–P"}, {"frequency_cm-1": 242, "symmetry": "A2u (∥ c)", "relative_intensity": 39, "raman_active": false, "kinetic_energy": "P 93%", "motion": "stretches Ba–P"}, {"frequency_cm-1": 253, "symmetry": "B2u", "relative_intensity": null, "raman_active": false, "kinetic_energy": "P 98%", "motion": "stretches Ba–P"}]}}, "ground_state": {"method": "r²SCAN+rVV10", "program": "dft", "energy_above_hull_meV_per_atom": 86, "magnetic_order": "none"}, "notes_on_the_results": {"notes": ["No line or strength counts as a value, since the structure is unstable.", "The Born charges, as means over directions and each element's atoms, are 2.29 for Ba, −3.27 for P and −2.61 for Se. A line's dipole needn't follow from the mean Born charges, since their principal values run from −4.19 to −2.60 for P.", "An imaginary frequency means that in r²SCAN+rVV10 the crystal would distort along that vibration. Moving the atoms along the vibration at 50i cm⁻¹ would lower the space group to I-42d.", "The polar mode at 13 cm⁻¹ is so soft that a small error in the forces would move it far.", "The remaining notes are on the crystal's structure and ground state.", "At its size, the gap in r²SCAN+rVV10 is typically 20 to 40% too narrow, by our tests, and can be under half the real one."]}, "run_times": {"this_property": ["r²SCAN+rVV10 finite-difference Γ-point phonons with their ground state (14 atoms, 45 k-points): 1.8 min on 16 vCPUs (Intel Xeon).", "r²SCAN DFPT permittivity and Born charges with their ground state (14 atoms, 45 k-points, further k-points of its own for the field's response): 52 s on 16 vCPUs (Intel Xeon).", "Together these used 43 vCPU-minutes."]}}